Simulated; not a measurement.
{"formula": "La2MnRh4As3", "space_group": "P-4m2", "property": "altermagnetism and spin splitting", "method": {"name": "r²SCAN", "program": "dft", "known_error": "Its classing of a given order agreed with a second analysis for all 137 antiferromagnets in our tests, so it is as sure as the calculated order and structure."}, "notes": ["In the calculated order, spins are opposed in all of the Mn–Mn pairs at 4.23 Å and in none at 5.98 Å. The real crystal's pattern can be another.", "The remaining notes are on the crystal's structure and ground state.", "r²SCAN can give a metal moments that are too large, or that the real one lacks, and can choose the wrong order."], "values": {"is_altermagnet": false, "largest_spin_moment_within_a_sphere_μB": 3.72}, "structure": {"cell": {"a": 4.231, "c": 10.294}, "sites": [["La", "2g", 0, 0.5, 0.2499], ["Mn", "1a", 0, 0, 0], ["Rh", "1c", 0.5, 0.5, 0.5], ["Rh", "1d", 0, 0, 0.5], ["Rh", "2g", 0, 0.5, 0.8724], ["As", "1b", 0.5, 0.5, 0], ["As", "2g", 0, 0.5, 0.635]], "relaxed_in": "r²SCAN", "starting_structure": "a calculated one from the Alexandria database"}, "ground_state": {"method": "r²SCAN", "program": "dft", "energy_above_hull_meV_per_atom": 31, "magnetic_order": "antiferromagnetic"}, "notes_on_the_results": {"notes": ["It isn't an altermagnet, since a translation takes one spin's atoms to the other's, which makes the two spins' bands the same at every k-point. None of the orders that were searched is one."]}}